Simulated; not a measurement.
{"formula": "Cu2MgSiS4", "space_group": "Pmn2_1", "property": "relaxed structure and ground state", "method": {"name": "SCAN", "program": "VASP 6.6.1", "in_general": "The crystal is relaxed with density functional theory in VASP, a plane-wave PAW code, using SCAN, a meta-GGA functional, with spin. DFT starts from a learned potential's guess (PET-MAD or PET-OMat) where that lies near the starting structure, and from the starting structure too where the guess goes far. A few collinear magnetic orders are tried wherever a moment survives, and the relaxation keeps the starting symmetry unless such an order lowers it. All this is at 0 K, for perfectly ordered crystals, without zero-point energy, spin–orbit coupling, a Hubbard U or long-range dispersion forces. VASP gives the energies, forces and stresses, and our own optimiser moves the atoms and the cell, with the stress corrected for the finite cutoff."}, "structure": {"cell": {"a": 7.53, "b": 6.382, "c": 6.157}, "sites": [["Cu", "4b", 0.2483, 0.1763, 0], ["Mg", "2a", 0, 0.3433, 0.4901], ["Si", "2a", 0, 0.6776, 0.9918], ["S", "2a", 0, 0.3573, 0.8893], ["S", "2a", 0, 0.6951, 0.3392], ["S", "4b", 0.2286, 0.8377, 0.8686]], "relaxed_in": "SCAN", "starting_structure": "a measured one from the Crystallography Open Database", "before_relaxation": {"space_group": "Pmn2_1", "cell": {"a": 7.563, "b": 6.448, "c": 6.179}, "sites": [["Cu", "4b", 0.2474, 0.1775, 0], ["Mg", "2a", 0, 0.3456, 0.4927], ["Si", "2a", 0, 0.6773, 0.9934], ["S", "2a", 0, 0.3632, 0.8857], ["S", "2a", 0, 0.6917, 0.3361], ["S", "4b", 0.2286, 0.8357, 0.8725]]}}, "values": {"volume_Å3_per_atom": 18.49, "density_g_per_cm3": 3.45, "formation_energy_eV_per_atom": -0.848, "band_gap_eV": 2.21, "least_direct_gap_eV": 2.21, "magnetic_order": "none"}, "measured": ["Measured at an unlisted temperature: a = 7.563 Å, b = 6.448 Å and c = 6.179 Å (Liu et al., Journal of Solid State Chemistry, 2013; COD 1562593). The relaxed volume is 1.8% smaller. In the measured cell, the relaxed fractional coordinates put every atom within 0.05 Å of its measured place."], "notes_on_the_results": {"notes": ["Relaxed Cu₂MgSiS₄: space group Pmn2_1, 16 atoms in the primitive cell, 18.49 Å³ per atom, 3.45 g/cm³", "Neighbours: Cu has 4 S at 2.28 to 2.31 Å [CuS₄ tetrahedron, angles 104 to 112°]. Mg has 4 S (1 at 2.43 and 3 at 2.46 Å) [MgS₄ tetrahedron]. Si has 4 S at 2.14 Å [SiS₄ tetrahedron]. S1 has 1 Si at 2.14 Å, 2 Cu at 2.30 Å and 1 Mg at 2.46 Å. S2 has 1 Si at 2.14 Å, 2 Cu at 2.29 Å and 1 Mg at 2.43 Å. S3 has 1 Si at 2.14 Å, 2 Cu at 2.28 and 2.31 Å and 1 Mg at 2.46 Å. The shortest Cu–Mg distance is 3.61 Å, Cu–Si 3.69 Å, Mg–Si 3.74 Å and Cu–Cu 3.74 Å.", "Formation energy: −0.848 eV per atom, from fcc Cu (space group Fm-3m), hcp Mg (space group P6_3/mmc), Si (space group Fd-3m) and orthorhombic S₈ (space group Fddd).", "Magnetism: no moments survive from a start with parallel spins.", "Band gap (SCAN): 2.21 eV, direct, at Γ."]}, "run_times": {"this_calculation": ["VASP, SCAN single point (16 atoms, 3×3×3 k-mesh, spin-polarised, light settings): 5.0 min on 4 vCPUs (AMD EPYC).", "VASP, SCAN single point (16 atoms, 72 k-points): 3.7 min on 16 vCPUs (AMD EPYC).", "The learned potential PET-OMat, finite-difference Hessian to precondition DFT's relaxation (16 atoms): 12 s on 4 vCPUs (AMD EPYC).", "VASP, SCAN relaxation (16 atoms, 3×3×3 k-mesh, 3 steps): 5.5 min on 16 vCPUs (AMD EPYC).", "VASP, SCAN single point with band energies (16 atoms, 36 k-points, bands at 76 k-points): 9.4 min on 16 vCPUs (AMD EPYC).", "Together these used 5.3 vCPU-hours."]}}